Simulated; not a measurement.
{"formula": "Mg3Ta6O11", "space_group": "P-3m1", "property": "refractive index and optical absorption", "method": {"name": "r²SCAN by independent particles, moved to HSE06's gap, without excitons, local fields, phonons or spin–orbit coupling", "program": "dft", "known_error": "In our tests on 54 crystals with direct gaps over 1.2 eV, it missed the refractive index measured below the gap by 3% on average, while Abbe numbers were about a quarter too high, and absorption near the edge was often only half the measured."}, "notes": ["The onsets share the error of HSE06's gap. In our tests on 150 semiconductors to which it gave 1 to 4 eV, HSE06 missed the measured gap by 0.3 eV on average, and was up to about 1 eV too narrow in ionic ones.", "Coordinates of k are in the reciprocal axes of the conventional cell.", "The remaining notes are on the crystal's structure and ground state.", "With spin–orbit coupling a gap in r²SCAN is usually too narrow, so it needn't be nearer the real one than the gap without."], "caution": "Some of these results are doubtful; see the notes after them.", "structure": {"cell": {"a": 6.043, "c": 7.466}, "sites": [["Mg", "1a", 0, 0, 0], ["Mg", "2d", "1/3", "2/3", 0.0745], ["Ta", "6i", 0.1532, 0.8468, 0.6519], ["O", "2d", "1/3", "2/3", 0.8091], ["O", "3f", 0.5, 0, 0.5], ["O", "6i", 0.1563, 0.8437, 0.1725]], "relaxed_in": "r²SCAN", "starting_structure": "a guess, made by putting other elements into another crystal's structure, and relaxing or resizing it with learned potentials"}, "values": {"refractive_index_at_long_wavelengths": 2.66, "electronic_permittivity": 7.07, "refractive_index_at_589_nm": 2.75, "refractive_index_at_589_nm_by_polarisation": {"across c": 2.75, "along c": 2.73}, "birefringence_at_long_wavelengths": 0.152, "birefringence_at_589_nm": 0.024, "abbe_number": null, "onset_of_direct_absorption_at_1_per_μm_eV": 1.72, "onset_above_band_gap_eV": 0.37, "onset_of_direct_absorption_at_10_per_μm_eV": 2.75, "direct_absorption_at_589_nm_per_μm": 2.4, "efficiency_of_an_ideal_solar_cell_0.5_μm_thick_by_direct_absorption_percent": 18.7}, "ground_state": {"method": "r²SCAN", "program": "dft", "energy_above_hull_meV_per_atom": 6, "magnetic_order": "none"}, "notes_on_the_results": {"notes": ["Every transition is moved up by 0.62 eV, which makes the least direct gap 1.72 eV, as in HSE06. The band gap in HSE06 is 1.35 eV, and without phonons nothing is absorbed between the two.", "The transition across r²SCAN's least direct gap, at a point near k = (0.29, 0.26, 0.49), is weak: its Kane energy 2|p|²/m is 0.07 eV, as a mean over polarisations (0.10 across c and 0.00 along c). The first transition at that point whose mean Kane energy is 1 eV or more lies 1.78 eV higher.", "Up to 9 eV, the mean ε₂, smoothed, has 6 peaks, of which the lowest in energy and the most prominent are 1.8 at 1.8 eV, 10 at 3.4 eV, 6.8 at 6.7 eV and 6.4 at 8.2 eV.", "Light of 589 nm lies above the direct gap, so the index there is the real part of a complex one, which we haven't tested and which can change fast with the wavelength. The mean index rises by 0.2614 from 656 to 486 nm, for an Abbe number of 6.7, which doesn't count, since the crystal absorbs at or near those wavelengths.", "Sunlight (AM1.5G) offers 34.7 mA/cm² above the band gap of 1.35 eV, of which a film 500 nm thick on a mirror, with no reflection at its front, absorbs 19.6 by direct transitions. With only the radiative loss of a perfect absorber with that gap, a film's efficiency would be 18.7%. With so indirect a gap a real film also absorbs with a phonon's help, as silicon does, and could be far more efficient.", "Spin–orbit coupling, which is left out, narrows the least direct gap by 0.05 eV, and may move the onsets by as much.", "The remaining notes are on the crystal's structure and ground state.", "At its size, the gap in r²SCAN is typically 20 to 40% too narrow, by our tests, and can be under half the real one."]}, "run_times": {"this_property": ["HSE06 single point with band energies (20 atoms, 100 k-points, bands at 2 k-points): 75 s on 16 vCPUs (AMD EPYC).", "r²SCAN single point with independent-particle optics, 2 runs (20 atoms, 144 k-points): 21 s (1 k-point for the optics, 56 empty bands) and 21 min (84 empty bands) on 4 vCPUs (AMD EPYC).", "Together these used 1.8 vCPU-hours."]}}